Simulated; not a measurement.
{"film": "amorphous In–Ga oxide (In:Ga = 1:1)", "defect": "an oxygen vacancy", "method": "Plane-wave PAW DFT in VASP 6.6.1, with the potentials In_d, Ga_d_GW, Zn, O and H, at 450 eV, in a periodic amorphous cell of about 72 metal atoms, made self-consistent at the one k-point (¼, ¼, ¼). Each run begins with a rough one in PBEsol, which in a charged cell gives a BRMIX warning, as it starts from neutral atoms. Every run is a single point at a structure that r²SCAN relaxed in our DFT code, in a cell that a learned potential had quenched. A defect's structure is a minimum from a search about one site. It needn't be the lowest there, nor its charge the stable one. The cell has one defect for about 100 O, and a uniform background cancels any charge. Its O are matched to the perfect film's by the least movement, which also names any vacant site, and a distance from the defect is from the nearest of that site and its H. The O K edge is the absorption of X-rays by one O's 1s electron, in the dipole approximation, as the mean of three polarisations. The cell is made self-consistent, without spin, with a whole 1s electron or half of one taken from that O and from the cell, in the meta-GGA r²SCAN or LAK. With that density held, the empty levels are found at four special k-points. A line's energy is its level, plus the cost in total energy of the whole hole in the same functional, plus one constant for each method, which puts crystalline ZnO's highest peak at 537.6 eV, the median of seven published spectra, which span 1.1 eV. Lines are Gaussians, 1 eV wide at half height, and there are no vibrations or excitations of a second electron. Everything is for 528 to 548 eV. The edge is where the cross-section first reaches 0.25 Mb, the mean energy is weighted by it, and a peak is a maximum that stands out by 3% of the highest. An initial-state shift is the depth of r²SCAN's 1s level with no hole, less the mean in the perfect cell. For that, the levels of the half of the atoms that lie furthest from the defect are aligned with the perfect cell's. The O is the hydroxyl's, or at a vacancy the one within 4 Å whose level the vacancy changes most, up or down. It's compared with the O at the same site of the perfect film. A film's spectrum would be the mean over all its O. The initial-state shifts aren't corrected for the charged defect's periodic images or background. In, Ga and Zn count as bonded to O within 2.65, 2.35 and 2.5 Å, and to H within 2.45, 2.2 and 2.25, and H to O within 1.3.", "film's_making": "The film is modelled by 8 cubic, periodic and stoichiometric cells of 180 atoms, with no surface and no hydrogen of their own. A learned potential cooled each from a melt, at 10 K/ps from 1,900 to 700 K, at no pressure. r²SCAN relaxed the cells to zero pressure, though a cube keeps a shear stress of about 1 GPa, and aged them: it put a vacancy (neutral, and +2) or a proton at each O, or a hydride beside each metal atom, relaxed, undid that and relaxed again, and kept any form that was over 0.04 eV lower with no O–O or metal–metal bond. A wider search can still find lower ones. A sputtered or ALD film isn't made so, and its structure may differ.", "known_errors": "At three sites in r²SCAN with a whole hole, a 3×3×3 mesh in place of the four k-points changed the cross-section by 1% on average, and moved the edge and peaks by at most 0.1 eV, though a faint peak can come or go. No larger cell was tried, and no second code has repeated a spectrum.", "lab_check": "Six measured peaks of crystalline β-Ga₂O₃, In₂O₃ and Mg(OH)₂ were compared with our nearest ones. On the scale that we had fixed beforehand, from the highest peaks of ZnO and MgO, r²SCAN's with a whole hole were 1.0 eV off on average, or 30% of the peaks' spacing, which misses our bar of 15%. That matched different peaks of MgO, so after seeing the spectra we set the scale here on ZnO alone. On it the miss is 0.5 eV (15%) with a whole hole in either functional, which is no fresh test. Half a hole does as well on the oxides, but gives no separate first peak in the hydroxide. The heights weren't checked, and we found no measured spectrum of a film like these or of a defect.", "series": "O K edges: oxygen vacancies in amorphous In–Ga oxide (In:Ga = 1:1)", "cell": {"name": "cell 7, site 116", "atoms_with_no_defect": "In36 Ga36 O108", "side_Å": 13.26, "film's_density_g/cm³": 6.02}, "charge": "+2", "metals_about_the_vacant_site_in_the_perfect_film": "Ga3", "atoms_within_4_Å_of_the_defect_or_described_below,_by_their_numbers_in_this_cell,_xyz_in_Å": "the vacant site: 0.00 0.00 0.00; O 167: 0.50 0.14 -1.79; Ga 68: -0.89 1.26 -1.23; O 151: 1.68 -0.56 0.94; Ga 41: 1.86 -0.75 -0.88; Ga 60: 0.32 -0.35 2.29; O 149: -1.87 1.61 0.45; O 161: -1.50 -0.63 2.37; O 141: 1.16 -2.37 -1.55; O 106: -2.18 0.37 -2.16; Ga 39: -2.80 0.36 1.45; O 90: -0.11 2.92 -1.45; O 133: 0.48 1.36 2.97; O 95: 1.99 2.57 0.81; O 136: -3.21 -1.13 0.35; In 15: -2.47 -1.74 -1.85; O 124: 0.89 -1.95 3.00; In 26: 0.15 -3.69 -0.30; Ga 55: 2.46 -2.06 1.92; In 4: 0.53 -1.47 -3.42; Ga 50: 0.71 3.06 2.15; O 160: 3.49 -0.77 -1.75", "O": "atom 160", "is": "the most changed O within 4 Å", "neighbours_(and_how_many_O_each_metal_has)": "Ga at 1.85 Å (4 O), In at 2.10 Å (5 O), In at 2.18 Å (6 O)", "from_the_defect_Å": 3.98, "in_the_perfect_film": "Ga at 1.93 Å (5 O), In at 2.05 Å (5 O), In at 2.17 Å (6 O)", "moved_from_there_Å": 0.05, "initial-state_shift_in_r²SCAN_eV": -0.06, "of_which_the_change_from_the_perfect_film_eV": 0.38, "absorption_in_the_perfect_film": {"cross-section_in_Mb_at_every_0.5_eV_from_528_eV": {"r²SCAN, whole hole": "0.00 0.00 0.00 0.00 0.03 0.10 0.21 0.40 0.63 0.80 0.84 0.74 0.57 0.45 0.41 0.42 0.46 0.54 0.73 0.87 0.87 0.87 0.82 0.73 0.72 0.72 0.68 0.58 0.46 0.36 0.34 0.35 0.32 0.28 0.28 0.31 0.32 0.32 0.32 0.30 0.28", "r²SCAN, half a hole": "0.00 0.00 0.00 0.01 0.05 0.11 0.23 0.42 0.65 0.82 0.86 0.84 0.70 0.53 0.45 0.43 0.46 0.59 0.81 0.92 0.95 0.96 0.89 0.87 0.92 0.96 0.95 0.81 0.60 0.49 0.47 0.44 0.37 0.34 0.34 0.36 0.37 0.37 0.35 0.31 0.31", "LAK, whole hole": "0.00 0.00 0.00 0.01 0.04 0.11 0.22 0.40 0.62 0.77 0.81 0.72 0.55 0.44 0.41 0.42 0.46 0.55 0.73 0.84 0.82 0.82 0.78 0.70 0.68 0.69 0.66 0.58 0.46 0.37 0.35 0.34 0.31 0.28 0.28 0.30 0.32 0.31 0.31 0.29 0.28"}, "peaks_in_eV_(and_Mb)": {"r²SCAN, whole hole": "532.9 (0.84), 537.7 (0.88), 546.0 (0.32)", "r²SCAN, half a hole": "533.1 (0.86), 538.4 (0.96), 540.7 (0.97), 546.4 (0.37)", "LAK, whole hole": "532.9 (0.82), 537.5 (0.84), 546.0 (0.32)"}, "edge_eV": {"r²SCAN, whole hole": 531.13, "r²SCAN, half a hole": 531.05, "LAK, whole hole": 531.1}, "mean_energy_eV": {"r²SCAN, whole hole": 538.41, "r²SCAN, half a hole": 538.61, "LAK, whole hole": 538.39}}, "absorption_with_the_defect": {"cross-section_in_Mb_at_every_0.5_eV_from_528_eV": {"r²SCAN, whole hole": "0.00 0.00 0.00 0.00 0.00 0.02 0.09 0.26 0.57 0.88 0.96 0.87 0.79 0.65 0.48 0.44 0.52 0.63 0.78 0.88 0.82 0.76 0.77 0.71 0.56 0.43 0.39 0.38 0.36 0.34 0.35 0.40 0.44 0.44 0.39 0.34 0.35 0.35 0.32 0.28 0.27", "r²SCAN, half a hole": "0.00 0.00 0.00 0.00 0.02 0.06 0.14 0.31 0.56 0.79 0.84 0.80 0.89 0.85 0.64 0.53 0.55 0.68 0.88 0.98 0.94 1.01 1.01 0.90 0.72 0.58 0.51 0.47 0.43 0.41 0.44 0.50 0.54 0.50 0.44 0.42 0.41 0.38 0.33 0.31 0.30", "LAK, whole hole": "0.00 0.00 0.00 0.00 0.00 0.03 0.10 0.28 0.60 0.88 0.94 0.86 0.78 0.60 0.44 0.44 0.53 0.64 0.78 0.84 0.76 0.71 0.73 0.67 0.53 0.41 0.38 0.37 0.36 0.34 0.35 0.40 0.43 0.43 0.38 0.33 0.34 0.34 0.30 0.27 0.26"}, "peaks_in_eV_(and_Mb)": {"r²SCAN, whole hole": "532.9 (0.96), 537.5 (0.88), 544.3 (0.45)", "r²SCAN, half a hole": "532.8 (0.85), 534.2 (0.90), 537.4 (0.98), 538.7 (1.03), 544.0 (0.54)", "LAK, whole hole": "532.8 (0.95), 537.4 (0.84), 544.2 (0.43)"}, "edge_eV": {"r²SCAN, whole hole": 531.49, "r²SCAN, half a hole": 531.35, "LAK, whole hole": 531.44}, "mean_energy_eV": {"r²SCAN, whole hole": 538.37, "r²SCAN, half a hole": 538.57, "LAK, whole hole": 538.32}}, "change_from_the_perfect_film_eV": {"edge": {"r²SCAN, whole hole": 0.36, "r²SCAN, half a hole": 0.3, "LAK, whole hole": 0.34}, "mean energy": {"r²SCAN, whole hole": -0.04, "r²SCAN, half a hole": -0.05, "LAK, whole hole": -0.07}}, "run_times": ["r²SCAN ground state, with core levels and field gradients, in VASP, 2 runs (179 to 180 atoms): 495 to 663 s each on 16 vCPUs (AMD EPYC).", "r²SCAN single point with a core hole, and its absorption at that density, in VASP, 2 runs (179 to 180 atoms): 2,027 to 2,669 s each on 16 vCPUs (AMD EPYC).", "r²SCAN single point with half a core hole, and its absorption at that density, in VASP, 2 runs (179 to 180 atoms): 2,265 to 2,328 s each on 16 vCPUs (AMD EPYC, Intel Xeon).", "LAK single point with a core hole, and its absorption at that density, in VASP, 2 runs (179 to 180 atoms): 2,250 to 2,969 s each on 16 vCPUs (AMD EPYC, Intel Xeon).", "LAK ground state, with core levels and field gradients, in VASP, 2 runs (179 to 180 atoms): 732 to 903 s each on 16 vCPUs (AMD EPYC, Intel Xeon)."]}